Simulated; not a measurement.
{"formula": "BPO4", "space_group": "I-4", "property": "relaxed structure and ground state", "method": {"name": "B3LYP", "program": "dft", "in_general": "The crystal is relaxed with density functional theory in a plane-wave PAW code, using B3LYP, a hybrid functional that was fitted to molecules, with a fifth of exact exchange, with spin. DFT starts from a learned potential's guess (PET-MAD or PET-OMat) where that lies near the starting structure, and from the starting structure too where the guess goes far. A few collinear magnetic orders are tried wherever a moment survives, and the relaxation keeps the starting symmetry unless such an order lowers it. All this is at 0 K, for perfectly ordered crystals, without zero-point energy, spin–orbit coupling, a Hubbard U or long-range dispersion forces. Here r²SCAN relaxes each crystal first and searches its magnetic orders. B3LYP then relaxes it again on a coarser k-mesh, and its energy is corrected to the usual mesh by the change that r²SCAN shows between the two. In HSE06, where we tested it, that leaves an error of about 2 meV per atom in an insulator, and up to 20 in a metal. Where both functionals give a crystal no moments and a gap of over 0.15 eV, and r²SCAN shows that the coarser mesh displaces its structure, that is corrected in the same way."}, "structure": {"cell": {"a": 4.442, "c": 6.687}, "sites": [["B", "2a", 0, 0, 0], ["P", "2c", 0, 0.5, 0.25], ["O", "8g", 0.1253, 0.242, 0.1231]], "relaxed_in": "B3LYP", "starting_structure": "a measured one from the Crystallography Open Database", "before_relaxation": {"space_group": "I-4", "cell": {"a": 4.332, "c": 6.64}, "sites": [["B", "2a", 0, 0, 0], ["P", "2c", 0, 0.5, 0.25], ["O", "8g", 0.138, 0.24, 0.119]]}}, "values": {"volume_Å3_per_atom": 11.0, "density_g_per_cm3": 2.66, "formation_energy_eV_per_atom": -2.463, "band_gap_eV": 9.59, "least_direct_gap_eV": 9.68, "magnetic_order": "none"}, "measured": ["Measured at an unlisted temperature: a = 4.332 Å and c = 6.640 Å (Zeitschrift für Physikalische Chemie, Abteilung B: Chemie der Elementarprozesse, Aufbau der Materie 24, 215, 1934; COD 1010299). Cells that old were often given in kX units, and so may be 0.2% too short. The relaxed volume is 5.9% larger. In the measured cell, the relaxed fractional coordinates put every atom within 0.07 Å of its measured place."], "notes_on_the_results": {"notes": ["Relaxed BPO₄: space group I-4, 6 atoms in the primitive cell, 11.00 Å³ per atom, 2.66 g/cm³", "Neighbours: B has 4 O at 1.46 Å. P has 4 O at 1.53 Å. O has 1 B at 1.46 Å and 1 P at 1.53 Å (B–O–P 136°).", "Formation energy: −2.463 eV per atom, from α-rhombohedral B (space group R-3m), black P (space group Cmce; measured enthalpies usually start from red P or else from white P, which lies higher) and O₂ molecules.", "Magnetism: no moments.", "r²SCAN had relaxed the crystal to 10.51 Å³ per atom.", "Band gap (B3LYP): 9.59 eV, indirect, from the zone-boundary point k = (0, 0, 1) to Γ. The least direct gap is 9.68 eV, at Γ. On this structure r²SCAN's gap is 8.09 eV, from a point near k = (0.35, 0.29, 0) to Γ, and its least direct gap is 8.16 eV. Here k is in the reciprocal axes of the conventional cell."]}, "run_times": {"this_calculation": ["r²SCAN single point, 4 runs (6 atoms): from 2 s (4×4×4 k-mesh) to 12 s (144 k-points, spin-polarised) on 4 vCPUs, summing to 21 s.", "r²SCAN relaxation (6 atoms, 144 k-points, 6 steps): 7 s on 4 vCPUs (AMD EPYC).", "B3LYP relaxation (6 atoms, 4×4×4 k-mesh, 6 steps): 21 s on 16 vCPUs (AMD EPYC).", "r²SCAN single point with band energies, 3 runs (6 atoms, 5×5×5 k-mesh): from 2 s (bands at 15 k-points) to 5 s (bands at 126 k-points) on 4 vCPUs (AMD EPYC), summing to 10 s.", "B3LYP single point with band energies (6 atoms, 75 k-points, bands at 3 k-points): 8 s on 16 vCPUs (AMD EPYC).", "Together these used 10 vCPU-minutes."]}}